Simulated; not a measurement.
{"formula": "La2Rh3Sn5", "space_group": "Cmc2_1", "property": "Bader charges", "method": {"name": "r²SCAN, with Bader's analysis of the density", "program": "our DFT code", "known_error": "In our tests on over 100 crystals, our DFT code's and VASP's mean charges of an element differed by 0.01 e in the median, and by about 0.3 e at most, in perchlorates, where our DFT code's match a calculation with all the electrons."}, "notes": ["Sites are numbered by element in the order of the structure's list, and are given only where an element's atoms differ by 0.05 e or more.", "A Bader charge is not an oxidation state: in a salt it's usually smaller, and in an alloy it also counts how the atoms share the space.", "Our own script averages the atoms' charges, and gives any maximum of the density on a bond between two like atoms of a non-metal or metalloid to those atoms.", "Electrons between the atoms, as in an electride, count as an atom's unless the density has a maximum there.", "The values leave out spin–orbit coupling."], "structure": {"cell": {"a": 4.547, "b": 26.775, "c": 7.322}, "sites": [["La", "4a", 0, 0.0261, 0], ["La", "4a", 0, 0.3276, 0.0335], ["Rh", "4a", 0, 0.1065, 0.7529], ["Rh", "4a", 0, 0.2766, 0.543], ["Rh", "4a", 0, 0.4478, 0.7828], ["Sn", "4a", 0, 0.0957, 0.3806], ["Sn", "4a", 0, 0.2057, 0.8349], ["Sn", "4a", 0, 0.2108, 0.2498], ["Sn", "4a", 0, 0.3771, 0.5021], ["Sn", "4a", 0, 0.4512, 0.1629]], "relaxed_in": "r²SCAN", "starting_structure": "a calculated one from the Alexandria database"}, "values": {"mean_charges_e": {"La": 1.43, "Rh": -1.08, "Sn": 0.07}, "charges_of_unlike_sites_e": {"Rh1": -1.1, "Rh2": -1.02, "Rh3": -1.11, "Sn1": 0.02, "Sn2": 0.18, "Sn3": 0.01, "Sn4": 0.24, "Sn5": -0.07}, "mean_basin_volumes_Å3": {"La": 21.6, "Rh": 22.1, "Sn": 22.7}}, "ground_state": {"method": "r²SCAN", "program": "our DFT code", "energy_above_hull_meV_per_atom": 13, "magnetic_order": "none"}, "notes_on_the_results": {"notes": ["The remaining notes are on the crystal's structure and ground state.", "The crystal lies 13 meV per atom above another structure of this formula, a measured one (COD 1523037) in space group Ibam."]}, "run_times": {"this_property": ["Our DFT code, r²SCAN single point with Bader charges (20 atoms, 288 k-points): 79 s on 16 vCPUs (Intel Xeon)."]}}